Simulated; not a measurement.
{"conductor": "Cu (fcc)", "space_group": "Fm-3m (225)", "shape": "a free-standing (111) film", "atoms_in_the_bare_cut's_repeat": "Cu6", "nominal_thickness_nm_at_r²SCAN's_lattice": 1.24, "series": ["The (111) films of Cu (fcc)", "Conductors' bare films of about 1.15 nm in thickness"], "about": "The ballistic conductance counts the channels that are open along the current, with the atoms at rest. It's the most that this perfect periodic structure could pass, with ideal contacts, and isn't a resistivity: a real line conducts far less once it's longer than a mean free path, and roughness can scatter its surface's states most.", "method": "Plane-wave PAW DFT in VASP, in r²SCAN, PBEsol and RPBE, at 450 eV, with the datasets Cu, about 15 Å of vacuum and no dipole correction. The structure is r²SCAN's, and in PBEsol and RPBE it's scaled evenly to that method's own bulk volume, without being relaxed again. The self-consistent run, which gives the work function, has a Gaussian smearing of 0.06 eV, and k-points that span 96 Å or more. In its fixed potential we took the bands and their slopes at 1549 k-points in r²SCAN, on a mesh that is 4 times as fine near the Fermi level. Our own script then continued each level linearly across its cell of that mesh, found the chemical potential at 300 K, and averaged the number of open channels over the electrons' energies. The bulk's values are calculated likewise, along the same direction. The nominal thickness is that of a layer that holds the conductor's atoms at the bulk's mean volume for an atom. The excess energy is at 0 K, over as much of the bulk crystal as its atoms make. 1 fΩ m² is 10⁻¹⁵ Ω m², and one quantum is 77.5 µS.", "structure_found_by": "It's a flat cut through the crystal. It keeps r²SCAN's bulk lattice along its plane, in the shortest repeat. PBEsol relaxed all its atoms, both as cut and from a shaken start with no symmetry. The shaken one ended no lower, to within 4 meV, so r²SCAN then relaxed the other. Longer repeats and other packings weren't searched, so it needn't be the lowest form, and a real film might reconstruct or break up. r²SCAN's relaxation has 0.1 eV of smearing, and k-points that span 40 Å or more. With those it also tried a start with parallel moments and one with mixed signs. No moment of 0.1 μB stayed that lowers the cell by 3 meV, so the final runs start with no spin.", "tests": "Our sums gave free electrons' exact conductance within 1% in one, two and three dimensions, but they can miscount at a node or a small gap, usually upwards, unless the mesh there is very fine. Several metals' bulk conductances are within about 1% of those that a second code, our DFT code, gave by another method, and CoSi's and CuAl2's within 3%. A finer mesh moved most tested bulks' by at most about 1%. In seven films, of Cu, Ru, Mo, NiAl, MoP, CoSi and NbAs, a cutoff of 600 eV, 5 Å more vacuum, denser k-points or a finer mesh for the bands moved r²SCAN's conductance by at most 1.1%, its excess energy by 0.4% and its work function by 0.03 eV (0.7%). ", "lab_check": "The conductance hasn't been checked against measurements. The work functions missed our check, on 24 clean faces of ten elements, in films of 1.5 nm or more, against Derry, Kern and Worth's recommended values (as arXiv:1902.07811 quotes them). On average r²SCAN's were 0.28 eV (5.9%) off, PBEsol's 0.20 eV (4.2%) and RPBE's 0.41 eV (8.7%), mostly too low, where our mark was 5%. Their changes between faces were 38 to 43% off, against a mark of 35%, though about 89% had the right sign.", "results": {"r²SCAN": {"ballistic_conductance_along": {"[10-1]": {"in_quanta_of_2e2_over_h_per_nm_of_width": 19.5, "per_area_of_the_cross_section_per_fOhm_m2": 1.22, "the_bulk's_per_fOhm_m2": 1.17, "over_the_bulk's": 1.04, "quanta_with_the_chemical_potential_shifted_by_eV": {"-0.2": 18.8, "-0.1": 19.2, "+0.1": 19.7, "+0.2": 19.9}, "conductivity_over_the_bulk's_if_all_states_had_one_lifetime": 0.979}, "[1-21]": {"in_quanta_of_2e2_over_h_per_nm_of_width": 18.1, "per_area_of_the_cross_section_per_fOhm_m2": 1.13, "the_bulk's_per_fOhm_m2": 1.13, "over_the_bulk's": 1.01, "quanta_with_the_chemical_potential_shifted_by_eV": {"-0.2": 17.5, "-0.1": 17.9, "+0.1": 18.4, "+0.2": 18.4}, "conductivity_over_the_bulk's_if_all_states_had_one_lifetime": 0.979}}, "density_of_states_at_the_chemical_potential_per_eV_and_atom_of_the_conductor": 0.302, "the_bulk's_density_of_states": 0.282, "work_function_eV": 4.83, "excess_energy_eV_per_atom": 0.177, "excess_energy_per_nominal_surface_J_m2": 1.54}, "PBEsol": {"lengths_scaled_by": 0.9966, "ballistic_conductance_along": {"[10-1]": {"in_quanta_of_2e2_over_h_per_nm_of_width": 19.6, "per_area_of_the_cross_section_per_fOhm_m2": 1.23, "the_bulk's_per_fOhm_m2": 1.18, "over_the_bulk's": 1.04, "quanta_with_the_chemical_potential_shifted_by_eV": {"-0.2": 18.9, "-0.1": 19.3, "+0.1": 19.9, "+0.2": 20.0}, "conductivity_over_the_bulk's_if_all_states_had_one_lifetime": 0.98}, "[1-21]": {"in_quanta_of_2e2_over_h_per_nm_of_width": 18.2, "per_area_of_the_cross_section_per_fOhm_m2": 1.14, "the_bulk's_per_fOhm_m2": 1.14, "over_the_bulk's": 1.01, "quanta_with_the_chemical_potential_shifted_by_eV": {"-0.2": 17.6, "-0.1": 18.0, "+0.1": 18.5, "+0.2": 18.5}, "conductivity_over_the_bulk's_if_all_states_had_one_lifetime": 0.98}}, "density_of_states_at_the_chemical_potential_per_eV_and_atom_of_the_conductor": 0.315, "the_bulk's_density_of_states": 0.295, "work_function_eV": 4.93, "excess_energy_eV_per_atom": 0.184, "excess_energy_per_nominal_surface_J_m2": 1.61}, "RPBE": {"lengths_scaled_by": 1.0272, "ballistic_conductance_along": {"[10-1]": {"in_quanta_of_2e2_over_h_per_nm_of_width": 18.9, "per_area_of_the_cross_section_per_fOhm_m2": 1.15, "the_bulk's_per_fOhm_m2": 1.12, "over_the_bulk's": 1.03, "quanta_with_the_chemical_potential_shifted_by_eV": {"-0.2": 18.1, "-0.1": 18.6, "+0.1": 19.2, "+0.2": 19.3}, "conductivity_over_the_bulk's_if_all_states_had_one_lifetime": 0.978}, "[1-21]": {"in_quanta_of_2e2_over_h_per_nm_of_width": 17.6, "per_area_of_the_cross_section_per_fOhm_m2": 1.07, "the_bulk's_per_fOhm_m2": 1.07, "over_the_bulk's": 0.998, "quanta_with_the_chemical_potential_shifted_by_eV": {"-0.2": 16.8, "-0.1": 17.3, "+0.1": 17.9, "+0.2": 17.9}, "conductivity_over_the_bulk's_if_all_states_had_one_lifetime": 0.978}}, "density_of_states_at_the_chemical_potential_per_eV_and_atom_of_the_conductor": 0.329, "the_bulk's_density_of_states": 0.309, "work_function_eV": 4.58, "excess_energy_eV_per_atom": 0.133, "excess_energy_per_nominal_surface_J_m2": 1.09}}, "agreement_on_the_conductance_per_area": {"[10-1]": {"range_across_methods_as_percent_of_their_mean": 7, "it_is": "within 3% of the bulk's in at least one method"}, "[1-21]": {"range_across_methods_as_percent_of_their_mean": 7, "it_is": "within 3% of the bulk's in at least one method"}}, "inside_the_film": {"about": "In r²SCAN. The shares of the conductance along [10-1] weigh each state by its projections on the atoms' spheres, which favour d orbitals.", "layers": 6, "spacings_of_the_top_layers_in_the_bulk_and_here_A": [[2.064, 2.052], [2.064, 2.062], [2.064, 2.066]], "percent_of_the_conductance_by_layer_from_the_top": [["Cu", 17.3], ["Cu", 16.1], ["Cu", 16.6], ["Cu", 16.6], ["Cu", 16.1], ["Cu", 17.3]]}, "structure_in_r²SCAN": {"repeat_A": [[2.5284, 0.0, 0.0], [1.2642, 2.1896, 0.0]], "currents'_directions": {"[10-1]": [1.0, 0.0, 0.0], "[1-21]": [0.0, -1.0, 0.0]}, "atoms_A": [["Cu", 2.528, 1.46, 7.503], ["Cu", 1.264, 0.73, 9.555], ["Cu", 0.0, 0.0, 11.617], ["Cu", 2.528, 1.46, 13.683], ["Cu", 1.264, 0.73, 15.745], ["Cu", 0.0, 0.0, 17.797]]}, "run_times": ["r²SCAN relaxation of a bulk crystal, in VASP (1 atoms): 18 s on 16 vCPUs (AMD EPYC).", "r²SCAN bands of a bulk crystal, in VASP (1 atoms): 175 s on 16 vCPUs (AMD EPYC).", "PBEsol relaxation of a bulk crystal, in VASP, 2 runs (1 atoms): 5 to 10 s each on 16 vCPUs (AMD EPYC).", "PBEsol bands of a bulk crystal, in VASP (1 atoms): 83 s on 16 vCPUs (AMD EPYC).", "RPBE relaxation of a bulk crystal, in VASP, 2 runs (1 atoms): 6 to 14 s each on 16 vCPUs (AMD EPYC).", "RPBE bands of a bulk crystal, in VASP (1 atoms): 78 s on 16 vCPUs (AMD EPYC).", "PBEsol relaxation of a film, in VASP, 2 runs (6 atoms): 57 to 167 s each on 16 vCPUs (AMD EPYC, Intel Xeon).", "r²SCAN relaxation of a film, in VASP (6 atoms): 193 s on 16 vCPUs (AMD EPYC).", "r²SCAN single point of a film, in VASP, 2 runs (6 atoms): 118 to 132 s each on 16 vCPUs (AMD EPYC).", "r²SCAN bands of a film, in VASP (6 atoms): 1,598 s on 16 vCPUs (AMD EPYC).", "r²SCAN single point of a bulk crystal, in VASP (1 atoms): 161 s on 16 vCPUs (AMD EPYC).", "PBEsol bands of a film, in VASP (6 atoms): 781 s on 16 vCPUs (AMD EPYC).", "PBEsol single point of a bulk crystal, in VASP (1 atoms): 61 s on 16 vCPUs (AMD EPYC).", "RPBE bands of a film, in VASP (6 atoms): 908 s on 16 vCPUs (Intel Xeon).", "RPBE single point of a bulk crystal, in VASP (1 atoms): 91 s on 16 vCPUs (AMD EPYC)."]}